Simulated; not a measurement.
{"formula": "La2ScIr4Sb3", "space_group": "P-4m2", "property": "plasma frequency and Fermi velocity", "method": {"name": "r²SCAN", "program": "The DFT code and BoltzTraP2 26.3.1", "known_error": "In our tests on 28 metals, its plasma frequencies missed the measured ones by 13% in the median and were mostly too high, most of all in the magnets Fe and FeSn, at 1.7 and 2.6 times the measured."}, "notes": ["BoltzTraP2 interpolated the bands from 594 irreducible k-points. The sums over the Fermi surface are at 300 K, without spin–orbit coupling. The plasma frequency is Drude's, unscreened. All electrons are taken to have one mean free path λ, which isn't calculated. Correlations that make electrons heavier are left out."], "structure": {"cell": {"a": 4.341, "c": 11.424}, "sites": [["La", "2g", 0, 0.5, 0.2564], ["Sc", "1a", 0, 0, 0], ["Ir", "1c", 0.5, 0.5, 0.5], ["Ir", "1d", 0, 0, 0.5], ["Ir", "2g", 0, 0.5, 0.86], ["Sb", "1b", 0.5, 0.5, 0], ["Sb", "2g", 0, 0.5, 0.6326]], "relaxed_in": "r²SCAN", "starting_structure": "a calculated one from the Alexandria database"}, "values": {"plasma_frequency_eV": 2.32, "rms_fermi_velocity_1e5_m_per_s": 2.89, "resistivity_times_mean_free_path_1e-16_ohm_m2": 29.2, "lowest_plasma_frequency_eV": 2.26, "highest_plasma_frequency_eV": 2.35, "resistivity_times_mean_free_path_along_best_axis_1e-16_ohm_m2": 29.1, "resistivity_times_mean_free_path_along_worst_axis_1e-16_ohm_m2": 29.4}, "ground_state": {"method": "r²SCAN", "program": "dft", "energy_above_hull_meV_per_atom": 95, "magnetic_order": "none"}, "notes_on_the_results": {"notes": ["The plasma frequency is 2.35 eV in the ab plane and 2.26 along c, with a root mean square of 2.32. On their own k-mesh, these sums have 0.53 states per eV and atom at the Fermi level.", "The resistivity times λ is 29.1 × 10⁻¹⁶ Ω m² in the ab plane and 29.4 along c, with a harmonic mean of 29.2."]}, "run_times": {"this_property": ["r²SCAN single point with band energies (10 atoms, 196 k-points, bands at 45 k-points): 16 s on 4 vCPUs (AMD EPYC).", "r²SCAN single point with band energies, 6 runs (10 atoms, 196 k-points): from 14 s (bands at 105 k-points) to 53 s (bands at 320 k-points) on 16 vCPUs (AMD EPYC), summing to 3.2 min.", "BoltzTraP2, band interpolation and Boltzmann transport, 4 runs (10 atoms, 8 bands): from 2 s (45 irreducible k-points) to 5 s (594 irreducible k-points) on 4 vCPUs (AMD EPYC), summing to 12 s.", "Together these used 53 vCPU-minutes."]}}